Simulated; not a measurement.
{"material": "amorphous Si₈₈K₁₂ oxide", "nominal_atomic_percent": {"K": 4.26, "O": 64.54, "Si": 31.21}, "how_its_cells_were_made": "The learned potential PET-MAD-S 1.6 cooled 6 melts of about 100 atoms (starting temperature 4000 to 4500 K) at 89 to 99 K/ps, with its pressure corrected to DFT's, to 45% of their starting temperature, and then to 300 K in a few ps. VASP, in r²SCAN+rVV10 without spin, then relaxed each glass's atoms and volume at 0 K. Springs kept the hot anions from pairing. So fast a quench leaves more disorder than a real glass has, and the composition may really crystallise or unmix.", "cell": "Number 5 of 6. One cell's values scatter about the glass's.", "atoms_in_the_cell": {"K": 4, "O": 64, "Si": 31}, "structure": {"method": "A learned potential's quench, last relaxed in r²SCAN+rVV10 by our DFT code.", "cubic_cell_side_angstrom": 11.572, "positions_angstrom": {"K": [[4.66, 10.96, 3.77], [2.33, 1.58, 10.02], [3.94, 2.44, 6.82], [8.39, 6.41, 0.11]], "O": [[8.48, 5.15, 6.72], [5.44, 8.38, 10.96], [8.31, 8.25, 1.77], [0.09, 2.65, 3.85], [10.3, 4.62, 4.98], [1.38, 4.94, 6.78], [9.14, 8.26, 5.01], [7.78, 1.35, 3.85], [0.14, 7.88, 4.36], [7.12, 1.15, 0.86], [5.85, 11.0, 10.91], [5.22, 1.74, 4.56], [10.42, 4.46, 2.38], [6.03, 4.55, 7.19], [11.54, 11.04, 8.34], [10.74, 4.26, 7.59], [8.84, 0.09, 8.18], [2.32, 7.36, 6.48], [1.0, 5.09, 3.74], [2.01, 9.8, 7.31], [8.53, 3.42, 0.87], [0.95, 0.49, 2.58], [7.83, 2.7, 7.54], [10.66, 2.0, 1.52], [6.47, 3.1, 2.53], [10.19, 0.43, 3.69], [0.99, 4.56, 9.44], [5.74, 7.11, 7.93], [7.15, 3.55, 5.06], [1.53, 5.33, 0.35], [1.73, 10.86, 0.4], [5.66, 9.64, 8.65], [6.48, 10.3, 1.8], [3.68, 3.94, 11.41], [11.11, 9.33, 6.41], [6.82, 8.99, 3.97], [11.22, 6.56, 10.57], [3.51, 10.01, 10.18], [2.41, 7.19, 3.2], [1.43, 8.46, 11.02], [10.82, 4.1, 11.39], [8.38, 10.75, 5.19], [2.44, 9.3, 4.76], [10.39, 0.07, 10.52], [3.95, 6.48, 0.42], [3.51, 9.0, 1.0], [8.35, 10.54, 0.0], [7.07, 8.92, 6.55], [4.44, 8.98, 6.46], [6.2, 3.45, 11.47], [0.26, 8.41, 8.72], [5.38, 5.14, 9.7], [10.35, 8.99, 10.81], [3.28, 5.41, 4.98], [3.21, 4.85, 2.33], [1.43, 2.51, 7.82], [10.77, 10.58, 1.27], [9.43, 1.45, 5.95], [3.73, 5.47, 7.65], [10.61, 6.73, 6.51], [5.66, 7.81, 1.99], [1.18, 9.41, 2.5], [4.63, 2.55, 9.38], [10.3, 1.89, 8.52]], "Si": [[2.5, 5.61, 3.56], [10.63, 8.03, 5.56], [2.84, 8.86, 6.28], [0.44, 9.65, 7.7], [0.74, 10.72, 1.7], [1.51, 8.43, 3.72], [11.24, 4.22, 3.76], [11.23, 1.41, 2.94], [9.93, 10.41, 11.48], [2.54, 9.57, 11.41], [9.02, 1.62, 7.5], [4.66, 7.87, 0.74], [10.08, 5.19, 6.47], [3.11, 5.14, 0.73], [5.74, 8.63, 7.39], [10.3, 0.31, 8.94], [0.76, 3.91, 7.91], [5.14, 9.77, 10.16], [6.97, 8.78, 2.34], [7.86, 9.22, 5.17], [2.69, 5.78, 6.47], [8.92, 0.6, 4.67], [5.25, 5.58, 8.16], [0.03, 8.1, 10.29], [7.04, 2.76, 1.06], [7.39, 3.97, 6.59], [4.98, 3.67, 10.4], [6.96, 11.17, 0.52], [6.53, 2.42, 4.04], [10.11, 3.47, 1.13], [0.38, 5.11, 10.8]]}}, "density": {"method": "The volume that VASP's r²SCAN+rVV10 gave after the learned potential's quench.", "known_error": "It was 4% from the measured density (root mean square) in 45 oxide glasses and dense films.", "g_per_cm3": 2.2}, "thermal_conductivity": {"method": "Calculated by the harmonic theory of Allen and Feldman, in r²SCAN+rVV10 without spin, by our plane-wave PAW DFT code. That relaxed the cell's atoms again at its volume, to 0.003 eV/Å, and found its force constants by perturbation theory, at 500 eV and Γ. They were interpolated to 4×4×4 wavevectors, with the long-ranged forces of the Born charges. A mode's diffusivity sums its couplings to the others by the heat flux, and we gave that sum's delta function a Gaussian's standard deviation of 1.4 meV, which is four spacings of the lower half of the modes. The modes have Bose–Einstein statistics, and the structure is frozen at every temperature. Anharmonicity, the long free paths of sound waves, any electrons' heat and a film's interfaces are left out.", "known_error": "It usually reads low, and it failed its check on films. For about 55 bulk oxide glasses at room temperature, it gave a median 0.8 of the measured value, and 0.65 to 1.1 for eight in ten. About a quarter of those were measured as diffusivities, which we multiplied by our own heat capacities. For 19 oxide and nitride films the median was 0.8 too, but that range was 0.5 to 1.6, and it predicted the changes between one laboratory's films no better than assuming none. In–Zn and In–Ga–Zn oxides read 0.45 to 0.75, and no oxide of Hf or Zr could be checked. Other temperatures are nearly unchecked, and the cold values can be much lower still, as Si₃N₄'s was at 100 K.", "at_300_k_w_per_m_k": 0.884, "along_x_y_and_z_at_300_k_w_per_m_k": [0.881, 0.782, 0.989], "by_temperature_w_per_m_k": {"100 K": 0.452, "150 K": 0.622, "200 K": 0.739, "250 K": 0.822, "300 K": 0.884, "400 K": 0.968, "500 K": 1.02, "600 K": 1.05}}, "dielectric_response": {"method": "Perturbation theory in r²SCAN+rVV10 by our DFT code, on a shifted 2×2×2 mesh, with the ions' part from the harmonic modes at Γ. One soft mode can dominate that part in a cell.", "known_error": "These weren't themselves checked against measurements. In 356 oxide cells both constants were a median 2% above those of a method in VASP, whose static constant erred by about 25% against measured oxides. That one was 1.6 to 1.8 times too high for five of nine films with much La or Zr, and only 0.4 to 0.6 of the four highest measured constants, those of Nb₂O₅, SrTa₂O₆, LaLuO₃ and a bismuth borate.", "electronic_dielectric_constant": 2.13, "static_dielectric_constant": 4.63, "mean_born_charges_e": {"K": 1.17, "O": -1.61, "Si": 3.16}}, "run_times": ["r²SCAN+rVV10 relaxation, perturbation theory with a field and Allen–Feldman sums in our DFT code (99 atoms): 492 s on 16 vCPUs (AMD EPYC)."]}